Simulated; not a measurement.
{"formula": "Ta4VMo", "space_group": "P4/mmm", "property": "relaxed structure and formation energy", "method": {"name": "r²SCAN", "program": "dft", "known_error": "On magnetic metals in our tests, it missed measured formation enthalpies by 0.08 eV per atom and volumes by 2% on average. Its competing phases and elements may have used any of our builds. Put on one zero, their energies agreed within 0.13 meV per atom in nine of ten, but about one magnetic run in fifty ended in another state."}, "notes": ["A learned potential took the relaxation's first steps, and DFT finished it. No distortion of lower symmetry was looked for, except any that an order of spins or orbitals brings, so the crystal may be unstable against one.", "The values with spin–orbit coupling rest on a further run, with no atom moved and the spins started along c. All the others leave it out.", "The hull is built from a list of measured and predicted phases of these elements, in the same method. Most of those were relaxed by a learned potential and then loosely by DFT, which in a few left the potential's cell as it was.", "In our tests the cohesive energies of 22 transition metals missed by 0.4 eV per atom on average, and a compound carries its elements' errors in proportion.", "The states at the Fermi level are averaged over about 0.1 eV.", "A label such as Ta1 counts that element's sites, in the structure's order.", "The formation energy is relative to bcc Ta, bcc V and bcc Mo.", "Our list of phases has no other structure of this formula, so none was compared.", "r²SCAN can give a metal moments that are too large, or that the real one lacks, and can choose the wrong order."], "values": {"formation_energy_eV_per_atom": -0.076, "energy_above_hull_meV_per_atom": 41, "cohesive_energy_eV_per_atom": 7.1, "band_gap_eV": 0.0, "states_at_fermi_level_per_eV_per_atom": 1.02, "unenhanced_sommerfeld_coefficient_mJ_per_K2_per_mol_of_atoms": 2.41, "density_g_per_cm3": 14.22, "volume_Å3_per_atom": 16.95, "magnetic_order": "antiferromagnetic", "kind_of_order_is_decided_in_this_method": true, "net_moment_μB_per_formula_unit": 0.0, "formation_energy_with_spin_orbit_eV_per_atom": -0.083, "band_gap_with_spin_orbit_eV": 0.0, "states_at_fermi_level_with_spin_orbit_per_eV_per_atom": 1.02, "dimensions_of_bonding": 3, "is_polar": false, "nearest_neighbours_Å": {"Ta–V": 2.75, "Ta–Mo": 2.78}, "neighbours": {"Ta1": "4 Mo at 2.78 Å, 9 Ta (4 at 2.88, 1 at 3.15 and 4 at 3.24 Å) and 1 V at 3.28 Å", "Ta2": "4 V at 2.75 Å, 9 Ta (4 at 2.88, 1 at 3.04 and 4 at 3.24 Å) and 1 Mo at 3.33 Å", "V": "10 Ta (8 at 2.75 and 2 at 3.28 Å) and 4 V at 3.24 Å", "Mo": "10 Ta (8 at 2.78 and 2 at 3.33 Å) and 4 Mo at 3.24 Å"}, "lowest_mixture_of_other_formulas": [{"formula": "Ta5Mo2", "space_group": "C2/m", "share_of_atoms": 0.583, "formation_energy_eV_per_atom": -0.141, "structure_is_from": "Alexandria"}, {"formula": "TaV2", "space_group": "P6_3/mmc", "share_of_atoms": 0.25, "formation_energy_eV_per_atom": -0.136, "structure_is_by_analogy": true}, {"formula": "Ta", "space_group": "P-42_1m", "share_of_atoms": 0.167, "formation_energy_eV_per_atom": -0.01, "lies_below_the_elements_reference": true, "structure_is_from": "the Materials Project"}], "energy_above_that_mixture_meV_per_atom": 41}, "structure": {"cell": {"a": 3.238, "c": 9.7}, "sites": [["Ta", "2g", 0, 0, 0.3377], ["Ta", "2h", 0.5, 0.5, 0.1568], ["V", "1a", 0, 0, 0], ["Mo", "1d", 0.5, 0.5, 0.5]], "relaxed_in": "r²SCAN", "before_relaxation": {"source": "a calculated one from the Alexandria database", "space_group": "P4/mmm", "cell": {"a": 3.229, "c": 9.802}, "sites": [["Ta", "2g", 0, 0, 0.3377], ["Ta", "2h", 0.5, 0.5, 0.157], ["V", "1a", 0, 0, 0], ["Mo", "1d", 0.5, 0.5, 0.5]]}}, "notes_on_the_results": {"notes": ["The TaV₂ in the mixture lies 15 meV per atom below a measured form, which is in space group Fd-3m (COD 1527465)."]}, "run_times": {"relaxation_and_ground_state": ["The learned potential PET-OMat, first guess at the structure, which DFT may not use (6 atoms): 9 s on 4 vCPUs (AMD EPYC).", "r²SCAN single point, 17 runs: from 7 s (6 atoms, 384 k-points, light settings) to 26 s (12 atoms, 200 k-points, spin-polarised, light settings) on 4 vCPUs (AMD EPYC), summing to 3.6 min.", "r²SCAN single point (12 atoms, 432 k-points, spin-polarised): 14 s on 16 vCPUs (AMD EPYC).", "r²SCAN relaxation (6 atoms, 384 k-points, 5 steps): 13 s on 4 vCPUs (AMD EPYC).", "r²SCAN relaxation, 5 runs: from 9 s (6 atoms, 864 k-points, 4 steps) to 22 s (12 atoms, 432 k-points, spin-polarised, 4 steps) on 16 vCPUs (AMD EPYC), summing to 63 s.", "r²SCAN single point with band energies (12 atoms, 432 k-points, bands at 121 k-points, spin-polarised): 38 s on 16 vCPUs (AMD EPYC).", "r²SCAN single point with density of states (12 atoms, 147 k-points, 1,176-point k-mesh for the density of states, spin-polarised): 20 s on 16 vCPUs (AMD EPYC).", "r²SCAN+SOC single point with density of states (12 atoms, 147 k-points, 1,176-point k-mesh for the density of states): 43 s on 16 vCPUs (AMD EPYC).", "Together these used 63 vCPU-minutes."]}}